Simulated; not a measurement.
{"formula": "BiInSe3", "space_group": "Cmc2_1", "property": "point defect", "of": {"defect": "Se vacancy", "site": ["Se", "4a", 0, 0.0824, 0.3436]}, "method": {"name": "r²SCAN+rVV10 supercell at one k-point, searched from several starting structures in PBEsol, corrected for its size, and set against HSE06's band edges", "program": "VASP 6.6.1, with our DFT code for the band edges and the permittivity, and pydefect 0.10.1 for the correction", "known_error": "Seven anion vacancies' levels were 0.6 eV from measured ones on average; formation energies were 0.5 eV off for Schottky and Frenkel pairs, nearly all in halides, and a like calculation of neutral oxygen vacancies was 0.8 eV off."}, "notes": ["The remaining notes are on the crystal's structure and ground state.", "Without spin–orbit coupling, the gap in r²SCAN+rVV10 of a compound of Pb, Bi or Po can be far wider than the real one, as it is in PbTe and Bi₂Te₃.", "With spin–orbit coupling a gap in r²SCAN+rVV10 is usually too narrow, so it needn't be nearer the real one than the gap without."], "caution": "Some of these results are doubtful; see the notes after them.", "structure": {"cell": {"a": 3.973, "b": 20.005, "c": 7.055}, "sites": [["Bi", "4a", 0, 0.1527, 0], ["In", "4a", 0, 0.3497, 0.0138], ["Se", "4a", 0, 0.0824, 0.3436], ["Se", "4a", 0, 0.2397, 0.6437], ["Se", "4a", 0, 0.4256, 0.3335]], "relaxed_in": "r²SCAN+rVV10", "starting_structure": "a calculated one from the Alexandria database"}, "values": {"host_band_gap_eV": 1.49, "stable_charges": [2, 0], "further_charges_may_be_stable": true, "transition_levels": [{"charges": "+2/0", "above_valence_band_eV": 0.96, "below_conduction_band_eV": 0.52}], "formation_energy_with_fermi_level_at_valence_band_top_eV": {"+2": -0.46, "0": 1.47}, "formation_energy_with_fermi_level_in_mid_gap_eV": 1.03, "growth_for_these_energies": {"favours_the_defect": "most", "chemical_potentials_from_elements_at_0_K_eV": {"Se": -0.62}, "in_equilibrium_with": ["the phases into which the crystal would decompose, in its place", "solid Bi₂Se₃ from the Materials Project", "solid In₂Se₃ (structure by analogy)", "solid BiIn₂Se₄ (structure by analogy)"]}, "opposite_growth": {"chemical_potentials_from_elements_at_0_K_eV": {"Se": 0.0}, "in_equilibrium_with": ["the phases into which the crystal would decompose, in its place", "elemental Se"], "adds_to_formation_energy_eV": 0.62}}, "ground_state": {"method": "r²SCAN+rVV10", "program": "our DFT code", "energy_above_hull_meV_per_atom": 24, "magnetic_order": "none"}, "notes_on_the_results": {"notes": ["Charges from +2 to 0 were calculated, in a supercell of 50 atoms whose images lie 10.6 Å apart. There, at one mean-value k-point, away from Γ, VASP relaxed nine defect structures with PBEsol, and then, with r²SCAN+rVV10, the best at each charge that the defect held. A relaxation stops, often at its first step in the second functional, once it is predicted to gain under 4 meV more in the first or 8 meV in the second, and that gain is counted. One that runs out of steps may have up to 50 meV left. The size correction (after Kumagai and Oba) uses a static permittivity taken as 11 to 32 by axis. In our DFT code's perturbation theory with r²SCAN a polar vibration is too near zero in frequency to fix the permittivity, and that vibration is taken as real and very soft. Of three sites it is on the one that is lowest at a charge of +2, by 0.07 and 0.31 eV in PBEsol. Its other charges were started only there, and on another site its levels may differ.", "Aligned by the mean electrostatic potential, HSE06's valence-band top lies 0.15 eV below r²SCAN+rVV10's, and its conduction-band bottom 0.12 eV above r²SCAN+rVV10's, whose gap is 1.22 eV with the supercell's settings. These values leave out spin–orbit coupling, which narrows the ground state's gap by 0.30 eV. Unless it is said below, a deep level stays put while those edges move, so its depth changes by that edge's shift.", "The level (+2/0) takes more than one electron at once (negative U), and there the charge +1 lies 0.26 eV higher with its electron self-trapped (and its self-interaction taken out).", "At a charge of +2, its 2 nearest In (at first 2.69 Å away) move about 0.25 Å outwards, and its nearest Bi (at first 2.80 Å away) moves about 0.25 Å outwards. At a charge of 0, its 2 nearest In (at first 2.69 Å away) move by up to 0.3 Å outwards and 0.9 Å inwards, and its nearest Bi (at first 2.80 Å away) moves by under 0.05 Å on average.", "These energies put the crystal 24 meV per atom above its competing phases of other formulas, which is within the functional's error, so it is taken as level with them, which narrows the chemical potentials' range or fixes them.", "The following capture's numbers are only for information, and aren't settled, since one of its two states is never stable. At a charge of +1 the defect can capture a hole from the valence-band top, which frees 1.22 eV. The atoms then move, by 8.5 amu^½ Å in mass-weighted distance, and give 0.69 eV to phonons, so the emission peaks at 0.53 eV. Of that relaxation, 0.11 eV is the correction for the cell's size, mostly for the ions' polarisation beyond it. The motion and its forces are only those within the cell. By the forces that set off that motion, the phonons' mean energy is 13 meV, and so the Huang–Rhys factor is 55. That makes the band 0.22 eV wide at half its height in the cold, and 0.45 eV at 300 K. The two states' parabolas cross 0.10 eV up, which is the classical barrier to capture without light. Any error in HSE06's gap passes into these energies. This capture is at the level (+2/+1), 1.22 eV above the valence-band top and 0.26 eV below the conduction-band bottom. That isn't among the levels above, since the state at a charge of +1 misses being stable by 0.26 eV where it comes nearest. In that state the electron traps itself. 29% of its orbital is on one In, with 36% in all on three Se nearby. The In's 4 bonds to Se, of 2.58 to 2.66 Å, lengthen by between 0.13 and 0.24 Å. The In moves 0.43 Å relative to those neighbours.", "No run was made at a negative charge, since the search stops where PBEsol shows no level of the defect's own for more electrons, so such a state isn't ruled out.", "With the Fermi level at the valence-band top, the formation energy is 0.77 eV at a charge of +1. By these runs that charge is never stable.", "With the Fermi level less than 0.23 eV above the valence-band top its energy is below zero, so it would form until it had pushed the Fermi level back.", "The remaining notes are on the crystal's structure and ground state.", "Another structure of this formula, one built by analogy in space group P2_1/m, lies 22 meV per atom below the crystal."]}, "run_times": {"this_property": ["Our DFT code, r²SCAN single point, 2 runs (10 atoms): 12 s (36 k-points) and 31 s (144 k-points) on 4 vCPUs (AMD EPYC).", "Our DFT code, r²SCAN single point with band energies, 2 runs (10 atoms, 36 k-points): 19 s (bands at 15 k-points) and 38 s (bands at 66 k-points) on 4 vCPUs (AMD EPYC).", "Our DFT code, HSE06 single point with band energies (10 atoms, 80 k-points, bands at 5 k-points): 4.4 min on 16 vCPUs (AMD EPYC).", "Our DFT code, r²SCAN single point with band energies (10 atoms, 80 k-points, bands at 4 k-points): 18 s on 4 vCPUs (Intel Xeon).", "Our DFT code, r²SCAN DFPT Γ-point phonons, permittivity and Born charges with their ground state (10 atoms, 60 k-points, 270-point k-mesh for the density and further k-points of its own for the field's response): 83 s on 16 vCPUs (AMD EPYC).", "pydefect, finite-size charge corrections, 11 runs: 2 to 4 s each on 4 vCPUs (AMD EPYC), summing to 27 s.", "Its runs, timed or not, include those on the perfect crystal, and any on an element, but not those behind its hull of competing phases."]}}